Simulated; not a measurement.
{"formula": "Mg11Ni4Sn9", "space_group": "Cmmm", "property": "electric field gradients and quadrupole couplings", "method": {"name": "r²SCAN", "program": "dft", "known_error": "In our tests on 74 crystals, 83 quadrupole couplings of various elements lay typically 10% from the measured ones, and within 25% four times in five, though small ones can be far off."}, "notes": ["The gradients are for atoms at rest. Vzz is the tensor's principal value of largest size. A coupling is the size of eQVzz/h, for the isotope's tabulated quadrupole moment Q (Stone, IAEA, INDC(NDS)-0833, 2021). A site's number counts its element's sites in the structure's order.", "Spin–orbit coupling is left out, which can move the gradients at and beside Sn. In our tests it moved some heavy elements' by next to nothing, and Bi's in Bi₂Se₃ by over half.", "The remaining notes are on the crystal's structure and ground state.", "r²SCAN puts grey tin, the reference for Sn, about 0.1 eV per atom too far below white tin, the metal (against the real difference in Mehl et al., arXiv:2010.07168). So a metal's formation energy can be about 0.1 eV too high for each Sn atom, as our fit to measured intermetallics also finds, with a wide scatter. That changes its energy above the hull only where elemental Sn is a competing phase."], "caution": "Some of these results are doubtful; see the notes after them.", "structure": {"cell": {"a": 12.817, "b": 17.951, "c": 4.235}, "sites": [["Mg", "2a", 0, 0, 0], ["Mg", "4g", 0.3106, 0, 0], ["Mg", "4i", 0, 0.1749, 0], ["Mg", "4i", 0, 0.3769, 0], ["Mg", "8p", 0.2456, 0.3375, 0], ["Ni", "8q", 0.1571, 0.4137, 0.5], ["Sn", "2c", 0.5, 0, 0.5], ["Sn", "8q", 0.1181, 0.27, 0.5], ["Sn", "8q", 0.139, 0.0829, 0.5]], "relaxed_in": "r²SCAN", "starting_structure": "a calculated one from the Alexandria database"}, "values": {"sites": {"Mg1": {"Vzz_1e21_V_per_m2": -0.15, "asymmetry": 0.48, "Vzz_axis": "along b (towards a neighbouring Mg)", "isotope": "25Mg", "quadrupole_coupling_size_MHz": 0.74, "highest_NQR_line_MHz": 0.213}, "Mg2": {"Vzz_1e21_V_per_m2": 2.3, "asymmetry": 0.28, "Vzz_axis": "along a", "isotope": "25Mg", "quadrupole_coupling_size_MHz": 11.1, "highest_NQR_line_MHz": 3.27}, "Mg3": {"Vzz_1e21_V_per_m2": 0.23, "asymmetry": 0.29, "Vzz_axis": "along c", "isotope": "25Mg", "quadrupole_coupling_size_MHz": 1.12, "highest_NQR_line_MHz": 0.331}, "Mg4": {"Vzz_1e21_V_per_m2": 0.98, "asymmetry": 0.41, "Vzz_axis": "along b", "isotope": "25Mg", "quadrupole_coupling_size_MHz": 4.71, "highest_NQR_line_MHz": 1.37}, "Mg5": {"Vzz_1e21_V_per_m2": 0.68, "asymmetry": 0.46, "Vzz_axis": "at 79° to its shortest bond (to Ni)", "isotope": "25Mg", "quadrupole_coupling_size_MHz": 3.29, "highest_NQR_line_MHz": 0.952}, "Ni": {"Vzz_1e21_V_per_m2": null}, "Sn1": {"Vzz_1e21_V_per_m2": 19.7, "asymmetry": 0.54}, "Sn2": {"Vzz_1e21_V_per_m2": 9.48, "asymmetry": 0.48}, "Sn3": {"Vzz_1e21_V_per_m2": 11.8, "asymmetry": 0.53}}}, "ground_state": {"method": "r²SCAN", "program": "dft", "energy_above_hull_meV_per_atom": 103, "magnetic_order": "none"}, "notes_on_the_results": {"notes": ["In 10²¹ V/m², Vzz comes out as +0.85 (asymmetry 0.73) at Ni. That isn't given as a value, since it changes much with the k-points.", "At Mg1, a coarser mesh of k-points changes the gradient by 5%.", "At Sn1, Sn2 and Sn3, a coarser mesh of k-points may change the gradient by up to a quarter, or by 0.04 × 10²¹ V/m² where it is small."]}, "run_times": {"this_property": ["r²SCAN single point with electric field gradients, 2 runs (24 atoms): 37 s (180 k-points) and 68 s (384 k-points) on 16 vCPUs (Intel Xeon)."]}}